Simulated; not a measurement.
{"title": "K dissolved in Ta₅N₆", "series": ["Guests in Ta₅N₆, between the sites", "Guests in Ta₅N₆, on the Ta site", "K in conducting nitrides, between the sites", "K in conducting nitrides, on a metal's site"], "method": "Plane-wave PAW DFT in our DFT code, in a neutral periodic cell of the ideal crystal, of fixed size, at 0 K, with no zero-point energy or spin–orbit coupling. The learned potentials PET-MAD-S 1.6 and PET-OMat-S 1.0 proposed starting structures, and give none of the values. r²SCAN relaxed them with quicker settings: a 2×2×1 k-mesh, a smearing of 0.2 eV, coarser grids, larger cores for a host's late metals, and plane waves that fade out around 390 eV. r²SCAN's energies are single points at those structures, on a 7×7×3 mesh (interpolated from a coarser one) with that cutoff at 510 eV and a search for lower electronic and magnetic states, and are extrapolated from a smearing of 0.1 eV to none. PBEsol, RPBE and optB86b-vdW gave single points on the coarse mesh, with spin only where r²SCAN has moments and with those structures stretched to each one's own lattice, and take r²SCAN's correction for the mesh. As a second code, VASP repeated r²SCAN's single points on the coarse mesh, at 600 eV and with its own PAW datasets, and takes the same correction. It's left out where its run seems to have lost the guest's moment, or didn't converge. Tantalum has 13 valence electrons.", "definitions": "A solution energy is that of putting one guest atom in the crystal, and is positive where that costs energy. The guest comes from body-centred cubic K. A removed host atom joins its own pure element (body-centred cubic Ta; N₂ gas), so energies for different sites aren't for one equilibrium. A relaxation volume is by how much the defect would swell the crystal at a fixed shape (which the bulk modulus also assumes), from the cell's pressure. The strain energy is roughly what that swelling would take off the solution energy, and hasn't been taken off.", "known_errors": "These solution energies haven't been checked against measurements. In tests, a final mesh 1.6 times as dense moved 9 solution energies by 0.03 eV on average (0.9% of their size, and 0.06 eV at most). Cells of twice the size moved 15 solution energies by 0.05 eV on average (1.4% of their size, and 0.19 eV at most). VASP in our DFT code's place moved 9 solution energies by 0.01 eV on average (0.3% of their size, and 0.03 eV at most).", "host": {"name": "Ta₅N₆", "structure": "Nb₅N₆ type, with ordered metal vacancies", "space_group": "P6_3/mcm (193)", "r²SCAN lattice constants, Å": [5.186, 5.186, 10.42], "r²SCAN bulk modulus, GPa": 306, "supercell": "176 sites, at least 10.37 Å from their images", "formation energy, eV per atom": {"r²SCAN": -1.3, "PBEsol": -1.31, "RPBE": -0.93, "optB86b-vdW": -1.3, "r²SCAN in VASP": -1.31}, "r²SCAN mean Bader charges, e": {"Ta": 2.05, "N": -1.71}}, "sites": {"on the Ta site": {"solution energy, eV": {"against pure Ta": {"r²SCAN": 3.58, "PBEsol": 4.04, "RPBE": 3.8, "optB86b-vdW": 3.7, "r²SCAN in VASP": 3.57}}, "agreement": "r²SCAN, PBEsol, RPBE and optB86b-vdW put it from 3.58 to 4.04 eV, a spread of 13% of r²SCAN's value.", "in r²SCAN": {"guest's nearest atoms' distances, Å": {"N": [2.31, 2.31, 2.31, 2.31, 2.31, 2.31], "Ta": [2.91, 2.91, 2.91]}, "guest's Bader charge, e": 0.63, "guest's Bader volume, Å³": 11.3, "guest's moment, μB": 0.0, "relaxation volume, Å³": 8.4, "those distances in the perfect crystal, Å": {"N": [2.13, 2.13, 2.13, 2.13, 2.13, 2.13]}, "guest's distance from the site, Å": 0.0, "largest move of a host atom, Å": 0.19, "strain energy of the fixed cell, eV": 0.03, "atoms around the guest (x y z from it, Å)": "N -0.84 -1.64 1.39; N 1.01 1.55 -1.39; N -1.00 1.55 1.39; N -1.85 0.09 -1.39; N 1.84 0.10 1.39; N 0.84 -1.65 -1.39; Ta 2.52 1.46 0.00; Ta 0.00 -2.91 0.00; Ta -2.52 1.46 0.00; Ta 1.75 -0.06 -2.62; Ta 0.92 -1.49 2.62; Ta 0.83 1.55 2.62; Ta -0.83 1.55 -2.62; Ta -0.93 -1.49 -2.62; Ta -1.75 -0.06 2.62", "each Wyckoff site's energy over the lowest, with the quicker settings, eV": [["4d", 0.0], ["6g", 1.36]]}}, "added, as an interstitial": {"solution energy, eV": {"r²SCAN": 3.75, "PBEsol": 3.62, "RPBE": 4.25, "optB86b-vdW": 3.42, "r²SCAN in VASP": 3.73}, "agreement": "r²SCAN, PBEsol, RPBE and optB86b-vdW put it from 3.42 to 4.25 eV, a spread of 22% of r²SCAN's value.", "in r²SCAN": {"form": "The guest lies off the sites, 2.18 Å from the nearest.", "guest's nearest atoms' distances, Å": {"N": [2.32, 2.32, 2.33, 2.33, 2.33, 2.33]}, "guest's Bader charge, e": 0.61, "guest's Bader volume, Å³": 11.1, "guest's moment, μB": 0.0, "relaxation volume, Å³": 13.6, "atoms around the guest (x y z from it, Å)": "N -0.95 -1.64 1.34; N 0.95 1.64 -1.33; N -1.90 -0.01 -1.35; N 0.94 -1.66 -1.35; N -0.94 1.66 1.35; N 1.90 0.02 1.35; Ta -2.70 -1.55 0.00; Ta 0.00 -3.11 0.00; Ta 0.00 3.11 0.00; Ta 2.70 1.55 0.00; Ta -2.73 1.58 0.00; Ta 2.73 -1.57 0.00; Ta -1.68 0.01 2.66; Ta 0.85 -1.45 2.66; Ta -0.85 1.45 -2.66; Ta 1.68 -0.01 -2.66; Ta -0.85 -1.48 -2.66; Ta 0.85 1.48 2.66", "strain energy of the fixed cell, eV": 0.09}}}, "notes_on_the_results": {"doubts": ["In r²SCAN this ideal crystal would gain by forming vacancies at any chemical potentials, so a real one probably differs from it, and nothing is given for an equilibrium."]}, "run_times": ["r²SCAN relaxation of the perfect supercell, in our DFT code (176 atoms): 78 s on 16 vCPUs (AMD EPYC).", "r²SCAN single points at the full cutoff, on the fine mesh with a search for lower electronic states, and on the coarse mesh, in our DFT code (176 atoms): 936 s on 32 vCPUs (Intel Xeon).", "single points in PBEsol, RPBE, optB86b-vdW, in our DFT code (176 atoms): 136 s on 8 vCPUs (AMD EPYC).", "relaxations of a reference crystal or molecule in each functional, in our DFT code, 8 runs (1 to 22 atoms): 5 to 45 s each on 8 vCPUs (AMD EPYC).", "a search for single sites' forms with the learned potential PET-MAD-S 1.6, which only proposes structures (176 atoms): 192 s on 4 vCPUs (AMD EPYC).", "r²SCAN relaxations of one site, in our DFT code (176 atoms): 259 s on 8 vCPUs (AMD EPYC 9755).", "r²SCAN single points at the full cutoff, on the fine mesh with a search for lower electronic states, and on the coarse mesh, in our DFT code, 5 runs (176 to 177 atoms): 38 to 55 s each on one H100.", "single points in PBEsol, RPBE, optB86b-vdW, in our DFT code, 2 runs (176 to 177 atoms): 11 to 25 s each on one H100.", "a search for forms and paths with the learned potential PET-MAD-S 1.6, which only proposes structures (177 atoms): 4,298 s on 8 vCPUs (Intel Xeon).", "a stretch of the search for the lowest path, which is many r²SCAN relaxations and elastic bands, in our DFT code, 2 runs (177 atoms): 198 to 628 s each on one H100.", "a search for forms and paths with the learned potential PET-OMat-S 1.0, which only proposes structures (177 atoms): 2,599 s on 8 vCPUs (Intel Xeon)."]}